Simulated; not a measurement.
{"formula": "ThNiIn", "space_group": "P-62m", "property": "plasma frequency and Fermi velocity", "method": {"name": "r²SCAN", "program": "The DFT code and BoltzTraP2 26.3.1", "known_error": "In our tests on 28 metals, its plasma frequencies missed the measured ones by 13% in the median and were mostly too high, most of all in the magnets Fe and FeSn, at 1.7 and 2.6 times the measured."}, "notes": ["BoltzTraP2 interpolated the bands from 592 irreducible k-points. The sums over the Fermi surface are at 300 K, without spin–orbit coupling. The plasma frequency is Drude's, unscreened. All electrons are taken to have one mean free path λ, which isn't calculated. Correlations that make electrons heavier are left out."], "structure": {"cell": {"a": 7.325, "c": 4.15}, "sites": [["Th", "3f", 0.4182, 0, 0], ["Ni", "1a", 0, 0, 0], ["Ni", "2d", "1/3", "2/3", 0.5], ["In", "3g", 0.7577, 0, 0.5]], "relaxed_in": "r²SCAN", "starting_structure": "a calculated one from the Materials Project"}, "values": {"plasma_frequency_eV": 2.85, "rms_fermi_velocity_1e5_m_per_s": 3.56, "resistivity_times_mean_free_path_1e-16_ohm_m2": 23.3, "lowest_plasma_frequency_eV": 2.43, "highest_plasma_frequency_eV": 3.54, "resistivity_times_mean_free_path_along_best_axis_1e-16_ohm_m2": 14.7, "resistivity_times_mean_free_path_along_worst_axis_1e-16_ohm_m2": 32.8}, "ground_state": {"method": "r²SCAN", "program": "dft", "energy_above_hull_meV_per_atom": 0, "magnetic_order": "none"}, "notes_on_the_results": {"notes": ["The plasma frequency is 2.43 eV in the ab plane and 3.54 along c, with a root mean square of 2.85. On their own k-mesh, these sums have 0.53 states per eV and atom at the Fermi level.", "The resistivity times λ is 32.8 × 10⁻¹⁶ Ω m² in the ab plane and 14.7 along c, with a harmonic mean of 23.3."]}, "run_times": {"this_property": ["r²SCAN single point with band energies, 2 runs (9 atoms, 270 k-points): 33 s (bands at 48 k-points) and 45 s (bands at 108 k-points) on 4 vCPUs (AMD EPYC).", "r²SCAN single point with band energies, 5 runs (9 atoms, 270 k-points): from 18 s (bands at 320 k-points) to 38 s (bands at 592 k-points) on 16 vCPUs (AMD EPYC), summing to 2.4 min.", "BoltzTraP2, band interpolation and Boltzmann transport, 4 runs (9 atoms, 6 bands): from 3 s (48 irreducible k-points) to 6 s (592 irreducible k-points) on 4 vCPUs (AMD EPYC), summing to 17 s.", "Together these used 44 vCPU-minutes."]}}